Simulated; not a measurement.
{"fragment": "Hf(cyclo[CCHCHCHCH])Cl3", "formula": "HfC5H4Cl3", "face": "HfSi(210)", "about": "Part of a network of reactions for the thermal atomic layer deposition of HfSi on itself. The slab was cut from the crystal at rev-vdW-DF2's lattice (a = 6.878, b = 3.778, c = 5.234 Å), and is 6.0 Å thick, with its lowest 42% of atoms held and Si outermost. In rev-vdW-DF2 it had the lowest surface energy of 39 endings of 9 low-index faces that aren't polar, each in its smallest cell, at chemical potentials midway between those of the film's equilibria with its two neighbouring solids. In rev-vdW-DF2's tests of this slab with Cl, CO and an adatom, a finer k-mesh than the energies' moved an energy of adsorption by up to 0.004 eV (0.2%), a wider cell (where the site was the same) by 0.009 eV (0.5%), and more held layers by 0.07 eV (4.1%), where the percentages are of those energies' mean size.", "method": "Plane-wave PAW DFT. rev-vdW-DF2 made the structures and vibrations, from starts that learned potentials proposed, and r²SCAN+rVV10, optB88-vdW and RPBE are single points on those structures. optB88-vdW is close kin to rev-vdW-DF2, so their agreement shows little, and RPBE has no dispersion, so it binds large fragments too weakly. A star marks what is adsorbed. Each fragment is alone in its cell on a clean face, where a film that grows is crowded and rough. Energies are electronic, with no zero-point energy unless they say so. The slab is Hf24Si24, with its lowest 20 atoms held, in a cell of 1.07 nm² by 25 Å, with a dipole correction. Its k-mesh is 2×2 shifted for structures and 3×3 for energies, which are extrapolated from a Gaussian smearing of 0.2 eV. Each energy had a search for lower electronic states. rev-vdW-DF2's also tested for a magnet, and the other methods have spin only where it found one. Free molecules and solids were relaxed in rev-vdW-DF2 too, in cells and meshes of their own, and each method has one cutoff for them and the slab. Atoms count as bonded within 1.22 times the sum of their covalent radii plus 0.1 Å, and hollows of different stacking aren't told apart. Wavenumbers are with the slab held still, so by the reduced mass the stretch of a bond to one of its atoms is too low, by up to about half where that atom is much the lighter.", "search": "The learned potential PET-MAD relaxed 112 starts, which were made by docking it at random sites. It then tried 96 changes to the lowest. Another learned potential relaxed 144 more starts. DFT relaxed 5 of the proposed structures.", "known_errors": ["Against 9 binding energies of H, O and small molecules on Ru, Rh and Ir, derived from measurements, the mean absolute error was 0.33 eV (29% of the mean size) in rev-vdW-DF2, 0.49 (43%) in r²SCAN+rVV10, 0.33 (29%) in optB88-vdW and 0.29 (25%) in RPBE. In rev-vdW-DF2, all of them were too strong. RPBE's error is mostly that of NH₃ and two alkanes, which it binds too weakly or not at all. In rev-vdW-DF2, 7 differences between them of over 0.2 eV (0.61 on average) were 25% off, and 100% had the right sign. So rev-vdW-DF2 missed our pass mark (0.2 eV and 25%, with differences under 50% off and 85% right in sign). Trends between faces are barely tested. No measured case had a halogen, a precursor or a large ligand, or was on Mo or a compound.", "In all 26 whole reactions that were checked against tabulated enthalpies (of metal halides, carbonyls and RuO₄), all four methods put the way from the gaseous precursor to the film too far uphill, by a mean 1.6 to 1.9 eV a molecule (47% to 57% of the mean size). Their spread doesn't show this error, and how it's shared among the steps is unknown.", "A random 75 early fragments were searched again, about three times as hard and from another seed. In rev-vdW-DF2 that found a state over 0.1 eV lower (3% of a mean formation energy) in 6 of them, by at most 0.8 eV. The larger ones among them had had about 50 to 65 starts on PET-MAD, where later ones have 112."], "first_starts_that_became_something_else_on_PET-MAD": {"Hf(cyclo[CCHCHCHCH])Cl2* + Cl*": 9}, "formation_energy_eV": {"reaction": "Hf(solid) + 5 CH4(g) + 3 HCl(g) → Hf(cyclo[CCHCHCHCH])Cl3* + 9.5 H2(g)", "rev-vdW-DF2": -1.68, "r²SCAN+rVV10": -1.29, "optB88-vdW": -1.88, "RPBE": 1.4, "range": "3.28 eV, 210% of their mean size (0.59 eV without RPBE)", "signs": "differ, but only by RPBE's"}, "in_rev-vdW-DF2": {"bonded": "Hf to 3 Hf and 2 Si; C to 1 Hf and 1 Si; C to 2 Hf; H to 1 Hf; C to 1 Hf (×3); Cl to 1 Hf (×3)", "bonds_to_the_slab_Å": {"Hf1–Si(s)": [2.56, 2.82], "Hf1–Hf(s)": [3.14, 3.36, 3.43], "C2–Si(s)": [1.99], "C2–Hf(s)": [2.6], "C3–Hf(s)": [2.5, 2.7], "H4–Hf(s)": [2.3], "C5–Hf(s)": [2.52], "C7–Hf(s)": [2.55], "C9–Hf(s)": [2.58], "Cl11–Hf(s)": [2.64], "Cl12–Hf(s)": [2.62], "Cl13–Hf(s)": [2.78]}, "own_bonds_Å": {"Hf1–C2": 2.62, "C2–C3": 1.46, "C3–C5": 1.43, "C5–C7": 1.43, "C2–C9": 1.45, "C7–C9": 1.41, "Hf1–Cl11": 2.49, "Hf1–Cl12": 2.49, "Hf1–Cl13": 2.48}, "bader_charge_e": -1.61, "bader_charges_e": {"Hf1": 1.71, "C2": -0.81, "C3": -0.27, "C5": -0.14, "C7": -0.13, "C9": -0.14, "Cl11": -0.69, "Cl12": -0.67, "Cl13": -0.69}, "work_function_eV": {"clean": 4.4, "with_it": 4.22}, "d_band_centre_of_the_bonded_atoms_when_clean_eV": 1.41, "largest_move_of_a_slab_atom_Å": 0.36, "wavenumbers_cm-1": "64 70 92 106 110 132 143 145 154 171 184 199 252 259 273 279 281 297 579 596 777 797 818 822 870 886 980 1037 1051 1086 1131 1271 1298 1380 1385 2811 3104 3132 3143", "poses_and_their_eV_above_it_on_the_structures_mesh": [["Hf to 3 Hf and 2 Si; C to 1 Hf and 1 Si; C to 2 Hf; H to 1 Hf; C to 1 Hf (×3); Cl to 1 Hf (×3)", 0.0], ["Hf to 3 Hf and 2 Si; C to 1 Hf and 1 Si; C to 2 Hf; H to 1 Hf; C to 1 Hf (×3); Cl to 1 Hf (×2)", 0.06], ["Hf to 3 Hf and 1 Si; C to 2 Hf; C to 1 Hf (×4); Cl to 1 Hf (×2)", 0.23], ["Hf to 2 Hf and 1 Si; C to 2 Hf; Cl to 1 Hf (×2)", 0.28], ["Hf to 1 Si; C to 2 Hf; Cl to 1 Hf (×2)", 0.52]], "structure_Å": "Hf1 0.00 0.00 1.56; C2 -2.04 -1.65 1.54; C3 -3.35 -1.00 1.49; H4 -3.53 0.09 1.35; C5 -4.33 -1.86 2.07; H6 -5.37 -1.61 2.25; C7 -3.67 -3.07 2.44; H8 -4.14 -3.93 2.91; C9 -2.30 -2.95 2.12; H10 -1.54 -3.72 2.26; Cl11 -1.19 2.07 2.26; Cl12 1.33 -2.00 2.23; Cl13 2.03 1.32 2.11; Si(s) -0.32 0.25 -0.96; Hf(s) 2.09 1.39 -0.67; Hf(s) -0.93 2.74 -0.28; Hf(s) 1.57 -1.90 -0.38; Si(s) -1.07 -1.95 -0.17; Hf(s) -3.61 -2.91 -0.10; Hf(s) -3.05 0.24 -0.89"}, "notes_on_the_results": {"doubts": ["It has a ring that lies on the slab, and holds its Hf by only one carbon, so it's well on the way to splitting."]}, "run_times": ["a search for a fragment's poses with the learned potential PET-MAD (61 atoms): 829 s on 16 vCPUs (Intel Xeon).", "relaxations with a learned potential, and not DFT (61 atoms): 34 s on one shared H100.", "rev-vdW-DF2 relaxation of a slab, 6 runs (48 to 61 atoms): 69 to 267 s each on 16 vCPUs (AMD EPYC, Intel Xeon).", "rev-vdW-DF2 single point on a slab, with a search for lower electronic states, 4 runs (48 to 61 atoms): 46 to 405 s each on 16 vCPUs (AMD EPYC, Intel Xeon).", "r²SCAN+rVV10 single point on a slab, with a search for lower electronic states, 2 runs (48 to 61 atoms): 94 to 99 s each on 16 vCPUs (AMD EPYC).", "optB88-vdW single point on a slab, with a search for lower electronic states, 2 runs (48 to 61 atoms): 55 to 112 s each on 16 vCPUs (Intel Xeon).", "RPBE single point on a slab, with a search for lower electronic states, 2 runs (48 to 61 atoms): 33 to 43 s each on 16 vCPUs (AMD EPYC).", "rev-vdW-DF2 force constants of an adsorbate by finite differences in the DFT code, 3 runs (61 atoms): 385 to 681 s each on 16 vCPUs (AMD EPYC, Intel Xeon)."]}